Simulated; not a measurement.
{"formula": "Tl6AtBr5", "space_group": "C2/m", "property": "refractive index and optical absorption", "method": {"name": "r²SCAN with spin–orbit coupling, by independent particles, with the shift that would give HSE06's gap without the coupling, and without excitons, local fields or phonons", "program": "dft", "known_error": "In our tests it missed 15 measured gaps of compounds of Tl, Pb or Bi by 0.4 eV on average, mostly too low, and eight refractive indices were 4% too high."}, "notes": ["Each transition is smeared by 0.1 eV, which limits how well an onset is placed.", "In our tests on five halides of Tl or Pb, HSE06's gap with the coupling was 0.4 to 1.0 eV narrower than the measured one.", "The remaining notes are on the crystal's structure and ground state.", "Nearly all the compounds of At from which the hull is built are copies of like elements' compounds, so a missing competing phase is likelier than usual.", "Spin–orbit coupling, left out unless a result names it, is strong in At. In our r²SCAN tests it raised four astatides' formation energies by 0.2 eV per At atom, lowered KAtF₄'s by as much, and narrowed the astatides' gaps by up to 0.9 eV.", "Without spin–orbit coupling, the gap in r²SCAN+rVV10 of a halide of Tl or Pb is typically about 10% too narrow.", "With spin–orbit coupling a gap in r²SCAN+rVV10 is usually too narrow, so it needn't be nearer the real one than the gap without."], "caution": "Some of these results are doubtful; see the notes after them.", "values": {"refractive_index_at_long_wavelengths": 2.38, "electronic_permittivity": 5.64, "refractive_index_at_589_nm": 2.68, "refractive_index_at_589_nm_by_polarisation": {"at 45° from a": 2.66, "at 24° from c": 2.69, "along b": 2.7}, "birefringence_at_long_wavelengths": 0.023, "birefringence_at_589_nm": 0.034, "abbe_number": null, "onset_of_direct_absorption_at_1_per_μm_eV": 2.22, "onset_above_band_gap_eV": 0.14, "onset_of_direct_absorption_at_10_per_μm_eV": 2.84, "direct_absorption_at_589_nm_per_μm": 0.52, "efficiency_of_an_ideal_solar_cell_0.5_μm_thick_by_direct_absorption_percent": 18.1}, "structure": {"cell": {"a": 8.089, "b": 14.335, "c": 8.188, "beta": 110.3}, "sites": [["Tl", "4i", 0.2696, 0, 0.7511], ["Tl", "8j", 0.2367, 0.3258, 0.7376], ["At", "2a", 0, 0, 0], ["Br", "2d", 0, 0.5, 0.5], ["Br", "4g", 0, 0.3257, 0], ["Br", "4h", 0, 0.1539, 0.5]], "relaxed_in": "r²SCAN+rVV10", "starting_structure": "a guess, made by putting other elements into another crystal's structure, with its cell estimated from like compounds, by learned potentials and a fit to DFT's volumes"}, "ground_state": {"method": "r²SCAN+rVV10", "program": "dft", "energy_above_hull_meV_per_atom": 36, "magnetic_order": "none"}, "notes_on_the_results": {"notes": ["Every transition is moved up by 0.30 eV, which without the coupling would make the least direct gap 2.52 eV, as in HSE06. The coupling narrows r²SCAN's least direct gap by 0.43 eV, to 1.78 eV, which the shift makes 2.08 eV. It narrows r²SCAN's band gap by 0.43 eV, and the same change turns the 2.52 eV in HSE06 into 2.08 eV.", "The absorption at 589 nm is rough: near that height above the edge, a sum on this k-mesh without the coupling is up to 60% off the converged absorption. The absorption that is given below without the coupling is the converged one.", "The polarisations' onsets lie close together: their spread, from where one reaches 1 per μm to where all do, is 0.03 eV.", "Up to 9 eV, the mean ε₂, smoothed by 0.1 eV, has peaks of 8.4 at 4.9 eV and 3.3 at 8.3 eV.", "Light of 589 nm lies above the direct gap, so the index there is the real part of a complex one, which we haven't tested and which can change fast with the wavelength. The mean index rises by 0.2020 from 656 to 486 nm, for an Abbe number of 8.3, which doesn't count, since the crystal absorbs at or near those wavelengths.", "Sunlight (AM1.5G) offers 12.8 mA/cm² above the band gap of 2.08 eV, of which a film 500 nm thick on a mirror, with no reflection at its front, absorbs 11.1. With only the radiative loss of a perfect absorber with that gap, a film's efficiency would be 18.1%.", "Without the coupling, by the same functional and shift, absorption would reach 1 per μm at 2.68 eV, which is 0.16 eV above its band gap of 2.52 eV; the index at 589 nm would be 2.45; a film's efficiency would be 9.6%."]}, "run_times": {"this_property": ["r²SCAN single point, 2 runs (12 atoms): 14 s (3×3×3 k-mesh) and 43 s (100 k-points) on 4 vCPUs (Intel Xeon).", "r²SCAN single point with band energies, 2 runs (12 atoms, 3×3×3 k-mesh): 7 s (bands at 46 k-points) and 9 s (bands at 75 k-points) on 16 vCPUs (AMD EPYC).", "HSE06 single point with band energies (12 atoms, 3×3×3 k-mesh, bands at 3 k-points): 40 s on 16 vCPUs (Intel Xeon).", "r²SCAN+SOC single point with band energies (12 atoms, 3×3×3 k-mesh, with a search for the band edges over many further k-points): 6.9 min on 16 vCPUs (Intel Xeon).", "r²SCAN+SOC single point with independent-particle optics (12 atoms, 4×4×4 k-mesh, 8×8×8 k-mesh for the optics, 152 empty bands): 71 min on 16 vCPUs (Intel Xeon).", "r²SCAN single point with independent-particle optics (12 atoms, 4×4×4 k-mesh, 8×8×8 k-mesh for the optics, 76 empty bands): 2.5 min on 16 vCPUs (Intel Xeon).", "r²SCAN single point with independent-particle optics (12 atoms, 36 k-points, 76 empty bands, k·p interpolation between the k-points): 18 min on 4 vCPUs (Intel Xeon).", "Together these used 23 vCPU-hours."]}}